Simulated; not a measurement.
{"formula": "CaC2", "space_group": "C2/m", "property": "effective masses", "method": {"name": "r²SCAN without spin–orbit coupling or phonons, as the bare bands' conductivity masses, averaged over each edge's carriers at 300 K", "program": "The DFT code and BoltzTraP2 26.3.1", "known_error": "We have no test on bands as narrow as its holes', whose masses depend strongly on the functional, and whose real carriers often hop as small polarons, while in our tests the electrons' masses of 12 semiconductors were 8% off HSE06's."}, "notes": ["A carrier's mass is the harmonic mean over directions.", "The distance to the next band is the least at one k-point, among the states within 0.1 eV of the edge.", "Coordinates of k are in the reciprocal axes of the conventional cell.", "The remaining notes are on the crystal's structure and ground state.", "The gap in r²SCAN is typically 20 to 30% too narrow, by our tests."], "caution": "Some of these results are doubtful; see the notes after them.", "values": {"electron_mass_mₑ": 0.52, "electron_masses_by_direction_mₑ": {"at 31° from a": 0.39, "at 31° from the normal to the ab plane": 0.61, "along b": 0.64}, "electron_density_of_states_mass_mₑ": 0.99, "effective_density_of_conduction_states_at_300_K_per_cm3": 2.5e+19, "conduction_bottom_at": "zone-boundary point k = (0.5, 0.5, −0.5)", "distance_to_the_next_conduction_band_eV": 2.09, "hole_mass_mₑ": 3.9, "hole_masses_by_direction_mₑ": {"at 6° from c": 2.5, "at 6° from the normal to the bc plane": 3.8, "along b": 8.7}, "hole_density_of_states_mass_mₑ": 7.4, "effective_density_of_valence_states_at_300_K_per_cm3": 5e+20, "valence_top_at": "near k = (0.77, 0, −0.26)", "distance_to_the_next_valence_band_eV": 0.12}, "structure": {"cell": {"a": 7.172, "b": 3.824, "c": 7.393, "beta": 107.03}, "sites": [["Ca", "4i", 0.2033, 0, 0.2465], ["C", "4i", 0.0792, 0, 0.5641], ["C", "4i", 0.4516, 0, 0.058]], "relaxed_in": "r²SCAN", "starting_structure": "a calculated one from the Materials Project"}, "ground_state": {"method": "r²SCAN", "program": "dft", "energy_above_hull_meV_per_atom": 90, "magnetic_order": "none"}, "notes_on_the_results": {"notes": ["HSE06 puts the valence top at Γ, so the holes' masses may differ from these."]}, "run_times": {"this_property": ["r²SCAN single point with band energies, 6 runs (6 atoms, 100 k-points): from 4 s (bands at 1 k-point) to 14 s (bands at 262 k-points) on 4 vCPUs (AMD EPYC), summing to 56 s.", "BoltzTraP2, band interpolation and Boltzmann transport (6 atoms, 4 bands, 680 irreducible k-points): 13 s on 4 vCPUs (AMD EPYC).", "Together these used 4.6 vCPU-minutes."]}}